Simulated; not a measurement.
{"formula": "C10H14CoN8O2", "space_group": "C2/m", "property": "band gap", "method": {"name": "HSE06, without phonons or spin–orbit coupling", "program": "dft", "known_error": "In our tests on 44 magnetic insulators of 3d metals, HSE06 missed the measured gap, mostly an edge of absorption, by 0.7 eV on average, and was usually too wide."}, "notes": ["Whether the gap is direct is judged in the zone of the magnetic cell, which is twice as large as the crystal's primitive cell and folds its bands.", "Excitations within a partly filled d shell can absorb light far below this gap.", "The remaining notes are on the crystal's structure and ground state.", "r²SCAN+rVV10 can choose the wrong magnetic order, or give one to a crystal that really has none."], "values": {"band_gap_eV": 4.3, "gap_type": "indirect, but nearly direct", "least_direct_gap_eV": 4.31}, "structure": {"cell": {"a": 12.808, "b": 7.33, "c": 8.014, "beta": 111.77}, "sites": [["Co", "2a", 0, 0, 0], ["C", "4i", 0.1796, 0, 0.3518], ["C", "4i", 0.1657, 0, 0.642], ["C", "4i", 0.3544, 0, 0.612], ["C", "8j", 0.1177, 0.3462, 0.9266], ["O", "4i", 0.0749, 0, 0.2796], ["N", "4i", 0.2323, 0, 0.5287], ["N", "4i", 0.3704, 0, 0.1437], ["N", "8j", 0.1091, 0.2011, 0.9806], ["H", "4i", 0.2334, 0, 0.2724], ["H", "4i", 0.2214, 0, 0.7823], ["H", "4i", 0.3895, 0, 0.5072], ["H", "8j", 0.1164, 0.3788, 0.3042], ["H", "8j", 0.1115, 0.1199, 0.615]], "relaxed_in": "r²SCAN+rVV10", "starting_structure": "a measured one from the Crystallography Open Database"}, "ground_state": {"method": "r²SCAN+rVV10", "program": "dft", "energy_above_hull_meV_per_atom": 232, "band_gap_eV": 1.58, "magnetic_order": "antiferromagnetic"}, "notes_on_the_results": {"notes": ["The remaining notes are on the crystal's structure and ground state.", "Its volume ends 6% smaller than in the measured structure from which it began. The calculation leaves out thermal and zero-point expansion."]}, "run_times": {"this_property": ["HSE06 single point with band energies (70 atoms, 12 k-points, bands at 7 k-points, spin-polarised): 54 s on 32 vCPUs (AMD EPYC)."]}}